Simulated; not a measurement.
{"formula": "Co21Al2B6", "space_group": "Fm-3m", "property": "Bader charges", "method": {"name": "r²SCAN, with Bader's analysis of the density", "program": "our DFT code", "known_error": "In our tests on over 100 crystals, our DFT code's and VASP's mean charges of an element differed by 0.01 e in the median, and by about 0.3 e at most, in perchlorates, where our DFT code's match a calculation with all the electrons."}, "notes": ["Sites are numbered by element in the order of the structure's list, and are given only where an element's atoms differ by 0.05 e or more.", "A Bader charge is not an oxidation state: in a salt it's usually smaller, and in an alloy it also counts how the atoms share the space.", "Our own script averages the atoms' charges, and gives any maximum of the density on a bond between two like atoms of a non-metal or metalloid to those atoms.", "Electrons between the atoms, as in an electride, count as an atom's unless the density has a maximum there.", "The remaining notes are on the crystal's structure and ground state.", "r²SCAN puts the magnetic metals Cr, Fe and Co too low in energy beside many of their compounds, so one that has been made can seem unstable, most of all where that element is among its competing phases.", "r²SCAN can give a metal moments that are too large, or that the real one lacks, and can choose the wrong order."], "structure": {"cell": {"a": 10.385}, "sites": [["Co", "4a", 0, 0, 0], ["Co", "32f", 0.3824, 0.3824, 0.3824], ["Co", "48h", 0, 0.1711, 0.1711], ["Al", "8c", 0.25, 0.25, 0.25], ["B", "24e", 0.276, 0, 0]], "relaxed_in": "r²SCAN", "starting_structure": "a calculated one from the Open Quantum Materials Database"}, "values": {"mean_charges_e": {"Co": -0.05, "Al": 1.99, "B": -0.48}, "charges_of_unlike_sites_e": {"Co1": 0.27, "Co2": -0.25, "Co3": 0.06}, "mean_basin_volumes_Å3": {"Co": 10.7, "Al": 5.6, "B": 7.3}}, "ground_state": {"method": "r²SCAN", "program": "our DFT code", "energy_above_hull_meV_per_atom": 32, "magnetic_order": "ferromagnetic"}, "run_times": {"this_property": ["Our DFT code, r²SCAN single point with Bader charges (29 atoms, 7×7×7 k-mesh, spin-polarised): 71 s on 16 vCPUs (AMD EPYC)."]}}